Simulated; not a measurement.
{"formula": "FeNi9In2", "space_group": "P4/mmm", "property": "electric field gradients and quadrupole couplings", "method": {"name": "r²SCAN", "program": "our DFT code", "known_error": "In our tests on 74 crystals, none a known magnet or with a U, 83 quadrupole couplings lay typically 10% from the measured ones, but small ones can be far off, and in four salts with nearly degenerate d orbitals Fe's Mössbauer splittings were mostly 1.6 to 3 times too large."}, "notes": ["The gradients are for atoms at rest. Vzz is the tensor's principal value of largest size. A coupling is the size of eQVzz/h, for the isotope's tabulated quadrupole moment Q (Stone, IAEA, INDC(NDS)-0833, 2021). A site's number counts its element's sites in the structure's order.", "Spin–orbit coupling is left out, which can move the gradients at and beside In. In our tests it moved some heavy elements' by next to nothing, and Bi's in Bi₂Se₃ by over half.", "The gradient at Ni1, Ni2, Ni3 and Ni4 is less sure than the known error says. In our repeats of gradients over 0.3 × 10²¹ V/m² that passed our other checks, our DFT code's and VASP's sizes differed by over a quarter at 17 of 48 sites of Ni and 12 of 44 of Ir, against 4% of all others.", "The gradients are those of the magnetic state, whose order, uneven filling of the orbitals or slight distortion can give a site a gradient or an asymmetry that the structure's symmetry forbids. Where it makes a site's atoms differ, the largest is given. An NQR line leaves out the hyperfine field of that order, which would split it.", "The remaining notes are on the crystal's structure and ground state.", "r²SCAN puts the magnetic metals Cr, Fe and Co too low in energy beside many of their compounds, so one that has been made can seem unstable, most of all where that element is among its competing phases.", "r²SCAN can give a metal moments that are too large, or that the real one lacks, and can choose the wrong order."], "caution": "Some of these results are doubtful; see the notes after them.", "values": {"sites": {"Fe": {"Vzz_1e21_V_per_m2": 0.03}, "Ni1": {"Vzz_1e21_V_per_m2": 0.07, "asymmetry": 0.0, "isotope": "61Ni", "quadrupole_coupling_size_MHz": 0.288, "highest_NQR_line_MHz": 0.144}, "Ni2": {"Vzz_1e21_V_per_m2": 1.0, "asymmetry": 0.24, "isotope": "61Ni", "quadrupole_coupling_size_MHz": 3.91, "highest_NQR_line_MHz": 1.97}, "Ni3": {"Vzz_1e21_V_per_m2": -0.51, "asymmetry": 0.0, "isotope": "61Ni", "quadrupole_coupling_size_MHz": 1.99, "highest_NQR_line_MHz": 0.994}, "Ni4": {"Vzz_1e21_V_per_m2": -0.74, "asymmetry": 0.66, "isotope": "61Ni", "quadrupole_coupling_size_MHz": 2.89, "highest_NQR_line_MHz": 1.55}, "In": {"Vzz_1e21_V_per_m2": 0.39, "asymmetry": 0.0, "Vzz_axis": "along c", "isotope": "115In", "quadrupole_coupling_size_MHz": 7.25, "highest_NQR_line_MHz": 1.21}}}, "structure": {"cell": {"a": 3.649, "c": 10.868}, "sites": [["Fe", "1a", 0, 0, 0], ["Ni", "1c", 0.5, 0.5, 0], ["Ni", "2e", 0, 0.5, 0.5], ["Ni", "2h", 0.5, 0.5, 0.3287], ["Ni", "4i", 0, 0.5, 0.1515], ["In", "2g", 0, 0, 0.3269]], "relaxed_in": "r²SCAN", "starting_structure": "a guess, made by putting other elements into a known structure and scaling its cell"}, "ground_state": {"method": "r²SCAN", "program": "our DFT code", "energy_above_hull_meV_per_atom": 50, "magnetic_order": "ferromagnetic"}, "notes_on_the_results": {"notes": ["At In, a coarser mesh of k-points changes the gradient by 11%.", "By Löwdin's projections, In's p orbital along the axis of Vzz holds 0.91 electrons, and the two across it 0.87 each on average. These counts move charge from anions to cations, so they compare only between sites with like neighbours, and to about 0.03 electron. In our tests an imbalance of under 0.2 electron followed the gradient poorly.", "At Fe, Ni1, Ni2, Ni3 and Ni4, a coarser mesh of k-points may change the gradient by up to a quarter, or by 0.04 × 10²¹ V/m² where it is small.", "At Fe the asymmetry comes out as 0.00. Only Vzz is given as a value, and it shows only that the gradient is near zero, since in a metal so small a one may be mostly the k-mesh's noise."]}, "run_times": {"this_property": ["Our DFT code, r²SCAN single point with electric field gradients, 2 runs (12 atoms, spin-polarised): 24 s (588 k-points) and 51 s (1,296 k-points) on 16 vCPUs (AMD EPYC).", "Our DFT code, r²SCAN single point (12 atoms, 588 k-points, spin-polarised): 42 s on 16 vCPUs (AMD EPYC).", "Together these used 31 vCPU-minutes."]}}